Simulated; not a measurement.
{"formula": "Ba3SrMg2Si4O14", "space_group": "Cm", "property": "effective masses", "method": {"name": "r²SCAN without spin–orbit coupling or phonons, as the bare bands' conductivity masses, averaged over each edge's carriers at 300 K", "program": "The DFT code and BoltzTraP2 26.3.1", "known_error": "We have no test on bands as narrow as its holes', whose masses depend strongly on the functional, and whose real carriers often hop as small polarons, while in our tests the electrons' masses of 12 semiconductors were 8% off HSE06's."}, "notes": ["A carrier's mass is the harmonic mean over directions.", "The distance to the next band is the least at one k-point, among the states within 0.1 eV of the edge.", "Coordinates of k are in the reciprocal axes of the conventional cell.", "The remaining notes are on the crystal's structure and ground state.", "The gap in r²SCAN is typically 20 to 30% too narrow, by our tests."], "structure": {"cell": {"a": 11.496, "b": 11.617, "c": 5.345, "beta": 90.53}, "sites": [["Ba", "2a", 0, 0, 0], ["Ba", "4b", 0.1613, 0.3345, 0.9776], ["Sr", "2a", 0.3289, 0, 0.9949], ["Mg", "4b", 0.413, 0.2492, 0.4835], ["Si", "2a", 0.5185, 0, 0.4359], ["Si", "2a", 0.7974, 0, 0.4444], ["Si", "4b", 0.1694, 0.1354, 0.5338], ["O", "2a", 0.1695, 0, 0.6394], ["O", "2a", 0.5114, 0, 0.7358], ["O", "2a", 0.6583, 0, 0.3515], ["O", "2a", 0.8015, 0, 0.7447], ["O", "4b", 0.0522, 0.191, 0.6547], ["O", "4b", 0.173, 0.1354, 0.2332], ["O", "4b", 0.2819, 0.191, 0.6767], ["O", "4b", 0.3521, 0.3863, 0.3103], ["O", "4b", 0.4649, 0.1132, 0.2949]], "relaxed_in": "r²SCAN", "starting_structure": "a calculated one from the Materials Project"}, "values": {"electron_mass_mₑ": 0.48, "electron_masses_by_direction_mₑ": {"along b": 0.46, "along a": 0.46, "along c": 0.53}, "electron_density_of_states_mass_mₑ": 0.48, "effective_density_of_conduction_states_at_300_K_per_cm3": 8.2e+18, "conduction_bottom_at": "Γ", "distance_to_the_next_conduction_band_eV": 0.99, "hole_mass_mₑ": 7.5, "hole_masses_by_direction_mₑ": {"along c": 3.2, "along a": 19, "along b": 27}, "hole_density_of_states_mass_mₑ": 10, "effective_density_of_valence_states_at_300_K_per_cm3": 8.1e+20, "valence_top_at": "near k = (0.33, 0, −0.5)", "distance_to_the_next_valence_band_eV": 0.0}, "ground_state": {"method": "r²SCAN", "program": "dft", "energy_above_hull_meV_per_atom": 1, "magnetic_order": "none"}, "run_times": {"this_property": ["r²SCAN single point with band energies, 5 runs (24 atoms, 24 k-points): from 16 s (bands at 46 k-points) to 47 s (bands at 320 k-points) on 16 vCPUs (AMD EPYC), summing to 2.9 min.", "r²SCAN single point with band energies, 2 runs (24 atoms, 24 k-points): 18 s (bands at 1 k-point) and 24 s (bands at 5 k-points) on 4 vCPUs (AMD EPYC).", "BoltzTraP2, band interpolation and Boltzmann transport (24 atoms, 9 bands, 423 irreducible k-points): 20 s on 4 vCPUs (AMD EPYC).", "Together these used 50 vCPU-minutes."]}}